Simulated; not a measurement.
{"formula": "Mn6Co5Ge", "space_group": "Cmmm", "property": "magnetocrystalline anisotropy and orbital moments", "method": {"name": "r²SCAN with spin–orbit coupling, in the projected form, by second variation, summed by tetrahedra, without the spins' canting", "program": "dft", "known_error": "On 20 ferromagnetic metals in our tests, given their measured structures and orders, it had the measured easy direction for 16 and the anisotropy constant within a factor of two for 10, but another order can reverse its sign. r²SCAN has no unique form for spins that can tilt. On 60 random magnets with small cells, in the DFT code but with smearing, older PAW data and coarser k-meshes, the spin–orbit part in its multicollinear form, which we trust less, differed from the projected form's by a median of 21%, and had the other sign for 6."}, "notes": ["These values belong to the calculated collinear order, which may well not be the real one, and another order would have others.", "The anisotropy field is 2K/M, the magnetic hardness is √(K/μ₀M²), and the bound on the energy product is for a coercivity as large as that field.", "The anisotropy is for 0 K, and includes the dipolar energy. We haven't tested the orbital moments against measurements.", "An element's sites are numbered as they come in the structure.", "The remaining notes are on the crystal's structure and ground state.", "r²SCAN puts the magnetic metals Cr, Fe and Co too low in energy beside many of their compounds, so one that has been made can seem unstable, most of all where that element is among its competing phases.", "r²SCAN can give a metal moments that are too large, or that the real one lacks, and can choose the wrong order.", "r²SCAN's large moments on Mn made several metals' volumes over 5% too large in our tests."], "structure": {"cell": {"a": 4.089, "b": 12.277, "c": 5.793}, "sites": [["Mn", "4k", 0, 0, 0.2383], ["Mn", "8n", 0, 0.3287, 0.245], ["Co", "2b", 0.5, 0, 0], ["Co", "4i", 0, 0.1653, 0], ["Co", "4j", 0, 0.1653, 0.5], ["Ge", "2c", 0.5, 0, 0.5]], "relaxed_in": "r²SCAN", "starting_structure": "a calculated one from the Alexandria database"}, "values": {"anisotropy_constant_MJ_per_m3": 0.11, "anisotropy_energy_meV_per_magnetic_atom": 0.0092, "easy_axis": "a", "hard_axis": "b", "direction_is_clear_of_the_k_point_error": true, "anisotropy_field_T": 0.13, "magnetic_hardness_parameter": 0.18, "bound_on_the_energy_product_kJ_per_m3": 209, "spin_magnetisation_T": 2.13, "orbital_moments_μB": {"spins along a": {"Mn1": 0.014, "Mn2": 0.01, "Co1": 0.054, "Co2": 0.048, "Co3": 0.051}, "spins along c": {"Mn1": 0.014, "Mn2": 0.011, "Co1": 0.05, "Co2": 0.048, "Co3": 0.051}}}, "ground_state": {"method": "r²SCAN", "program": "dft", "energy_above_hull_meV_per_atom": 43, "magnetic_order": "ferromagnetic"}, "notes_on_the_results": {"notes": ["Spin–orbit coupling is added to the collinear state by second variation. In r²SCAN the spin moments within atomic spheres are Mn1 3.16, Mn2 3.23, Co1 1.66, Co2 1.56, Co3 1.59, Ge −0.15 μB. The magnetic atoms are taken to be those of Mn1, Mn2, Co1, Co2 and Co3.", "The easiest direction is a. Spins along c cost 0.0092 meV per magnetic atom more, and along b, the hardest, 0.0232. The barrier between the first two is K = 0.111 MJ/m³, to within about 0.023 from the k-points and how they are summed.", "In meV per magnetic atom, the energy along c less that along a is made of +0.0043 from spin–orbit coupling in second variation with smearing, +0.0038 from removing the smearing and +0.0010 from the dipolar fields between the atoms (without a sample's shape). Half the change in each element's spin–orbit energy is Mn −0.0026, Co +0.0068, Ge +0.0004. That splits what two elements cause together equally between them, and would add up to the first part if second order were exact. The shares leave out what removing the smearing adds, so they are at best a rough guide to which element causes the anisotropy.", "Orbital moments are means over a site's atoms, projected on orthogonalised (Löwdin) atomic orbitals, in second variation, and positive where parallel to the atom's spin.", "The dipolar part is summed over the spin density of the run without spin–orbit coupling. It leaves out each atom's field on itself, taking an atom to be all the points that lie nearest to it.", "In its projected form, r²SCAN sees the spin density only along the direction that is being tested, so a tilt of the spins away from that direction has no exchange field. Symmetry lets the spins cant when they lie along some of these directions. The projected form leaves out the energy of that canting, which can exceed the whole anisotropy, and reverse its sign.", "The finest k-mesh has 2,592 points. The directions' energies are summed on it by tetrahedra, which have no smearing but converge more slowly with the k-mesh. The density, the spin and orbital moments and the elements' shares have a Gaussian smearing of 0.1 eV. The PAW data and the cutoff, of 561 eV, are the defaults of the DFT code."]}, "run_times": {"this_property": ["r²SCAN single point (12 atoms, 324 k-points, spin-polarised): 54 s on 8 vCPUs (Intel Xeon).", "NumPy and SciPy, dipolar sum over the spin density: 7 s on 8 vCPUs (Intel Xeon).", "r²SCAN single point with force-theorem magnetic anisotropy, continued from the converged state (12 atoms, 324 k-points, 2,592-point k-mesh for the non-self-consistent bands, spin-polarised): 11 min on 8 vCPUs (Intel Xeon).", "Together these used 96 vCPU-minutes."]}}